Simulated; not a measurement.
{"formula": "Fe3Pd12Ag", "space_group": "P4/mmm", "property": "relaxed structure and formation energy", "method": {"name": "r²SCAN", "program": "dft", "known_error": "On magnetic metals in our tests, it missed measured formation enthalpies by 0.08 eV per atom and volumes by 2% on average. Its competing phases and elements may have used any of our builds. Put on one zero, their energies agreed within 0.13 meV per atom in nine of ten, but about one magnetic run in fifty ended in another state."}, "notes": ["A learned potential took the relaxation's first steps, and DFT finished it. No distortion of lower symmetry was looked for, except any that an order of spins or orbitals brings, so the crystal may be unstable against one.", "The hull is built from a list of measured and predicted phases of these elements, in the same method. Most of those were relaxed by a learned potential and then loosely by DFT, which in a few left the potential's cell as it was.", "In our tests the cohesive energies of 22 transition metals missed by 0.4 eV per atom on average, and a compound carries its elements' errors in proportion.", "The states at the Fermi level are averaged over about 0.1 eV.", "A label such as Fe1 counts that element's sites, in the structure's order.", "The formation energy is relative to ferromagnetic bcc Fe, fcc Pd (ferromagnetic in r²SCAN, unlike the real metal; the moments lower that metal by about 10 meV per Pd atom) and fcc Ag.", "Our list of phases has no other structure of this formula, so none was compared.", "r²SCAN puts the magnetic metals Cr, Fe and Co too low in energy beside many of their compounds, so one that has been made can seem unstable, most of all where that element is among its competing phases. In our tests, the formation energies of CoSb, Co₂P, Zr₂Co, HfCo₂, FeGe, FeSi and Cr₃Si lay about 0.1 to 0.2 eV per atom above measured ones, but those of Pt's alloys with Cr or Fe (CrPt₃, FePt, FePt₃ and Fe₃Pt) lay about as far below.", "r²SCAN can give a metal moments that are too large, or that the real one lacks, and can choose the wrong order."], "structure": {"cell": {"a": 3.885, "c": 15.534}, "sites": [["Fe", "1a", 0, 0, 0], ["Fe", "2g", 0, 0, 0.2494], ["Pd", "1c", 0.5, 0.5, 0], ["Pd", "1d", 0.5, 0.5, 0.5], ["Pd", "2h", 0.5, 0.5, 0.2453], ["Pd", "4i", 0, 0.5, 0.1228], ["Pd", "4i", 0, 0.5, 0.3671], ["Ag", "1b", 0, 0, 0.5]], "relaxed_in": "r²SCAN", "before_relaxation": {"source": "a calculated one from the Alexandria database", "space_group": "P4/mmm", "cell": {"a": 3.927, "c": 15.598}, "sites": [["Fe", "1a", 0, 0, 0], ["Fe", "2g", 0, 0, 0.2496], ["Pd", "1c", 0.5, 0.5, 0], ["Pd", "1d", 0.5, 0.5, 0.5], ["Pd", "2h", 0.5, 0.5, 0.245], ["Pd", "4i", 0, 0.5, 0.1225], ["Pd", "4i", 0, 0.5, 0.3669], ["Ag", "1b", 0, 0, 0.5]]}}, "values": {"formation_energy_eV_per_atom": -0.128, "energy_above_hull_meV_per_atom": 16, "cohesive_energy_eV_per_atom": 4.26, "band_gap_eV": 0.0, "states_at_fermi_level_per_eV_per_atom": 0.68, "unenhanced_sommerfeld_coefficient_mJ_per_K2_per_mol_of_atoms": 1.61, "density_g_per_cm3": 11.0, "volume_Å3_per_atom": 14.65, "magnetic_order": "ferromagnetic", "kind_of_order_is_decided_in_this_method": true, "net_moment_μB_per_formula_unit": 14.03, "dimensions_of_bonding": 3, "is_polar": false, "nearest_neighbours_Å": {"Fe–Pd": 2.67, "Pd–Pd": 2.71, "Pd–Ag": 2.75}, "neighbours": {"Fe1 and Fe2": "12 Pd at 2.67 to 2.76 Å [cuboctahedron]", "Pd1, Pd3 and Pd4": "8 Pd at 2.71 to 2.75 Å and 4 Fe at 2.72 to 2.76 Å [cuboctahedron]", "Pd2": "4 Ag at 2.75 Å and 8 Pd at 2.83 Å [cuboctahedron]", "Pd5": "2 Fe at 2.67 Å, 8 Pd (2 at 2.71, 4 at 2.75 and 2 at 2.83 Å) and 2 Ag at 2.83 Å [cuboctahedron]", "Ag": "12 Pd (4 at 2.75 and 8 at 2.83 Å) [cuboctahedron]"}, "shortest_distances_of_other_pairs_Å": {"Fe–Fe": 3.87, "Ag–Ag": 3.88, "Fe–Ag": 3.89}, "lowest_mixture_of_other_formulas": [{"formula": "Fe2Pd7", "space_group": "Fmmm", "share_of_atoms": 0.75, "formation_energy_eV_per_atom": -0.157, "structure_is_by_analogy": true}, {"formula": "PdAg", "space_group": "R-3m", "share_of_atoms": 0.125, "formation_energy_eV_per_atom": -0.076, "structure_is_from": "the Materials Project"}, {"formula": "FePd5", "space_group": "Cmmm", "share_of_atoms": 0.125, "formation_energy_eV_per_atom": -0.135, "structure_is_from": "Alexandria"}], "energy_above_that_mixture_meV_per_atom": 16}, "run_times": {"relaxation_and_ground_state": ["The learned potential PET-OMat, first guess at the structure, which DFT may not use (16 atoms): 12 s on 4 vCPUs (AMD EPYC).", "r²SCAN single point, 6 runs (16 atoms): from 24 s (32 k-points, spin-polarised) to 65 s (196 k-points, spin-polarised, light settings) on 4 vCPUs (Intel Xeon), summing to 4.4 min.", "r²SCAN single point, 16 runs (spin-polarised): from 15 s (16 atoms, 256 k-points, light settings) to 2.5 min (32 atoms, 576 k-points) on 16 vCPUs, summing to 13 min.", "r²SCAN relaxation, 3 runs (spin-polarised): from 19 s (16 atoms, 196 k-points, 5 steps) to 92 s (32 atoms, 576 k-points, 4 steps) on 16 vCPUs (AMD EPYC), summing to 2.5 min.", "r²SCAN single point with band energies (16 atoms, 1,152 k-points, bands at 111 k-points, spin-polarised): 59 s on 16 vCPUs (AMD EPYC).", "Together these used 4.8 vCPU-hours."]}}